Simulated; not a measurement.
{"formula": "Sr4PdPt", "space_group": "P4/mmm", "property": "plasma frequency and Fermi velocity", "method": {"name": "r²SCAN", "program": "The DFT code and BoltzTraP2 26.3.1", "known_error": "In our tests on 28 metals, its plasma frequencies missed the measured ones by 13% in the median and were mostly too high, most of all in the magnets Fe and FeSn, at 1.7 and 2.6 times the measured."}, "notes": ["BoltzTraP2 interpolated the bands from 11988 irreducible k-points. The sums over the Fermi surface are at 300 K, without spin–orbit coupling. The plasma frequency is Drude's, unscreened. All electrons are taken to have one mean free path λ, which isn't calculated. Correlations that make electrons heavier are left out."], "structure": {"cell": {"a": 5.231, "c": 7.405}, "sites": [["Sr", "4i", 0, 0.5, 0.2531], ["Pd", "1a", 0, 0, 0], ["Pt", "1d", 0.5, 0.5, 0.5]], "relaxed_in": "r²SCAN", "starting_structure": "a calculated one from the Alexandria database"}, "values": {"plasma_frequency_eV": 1.69, "rms_fermi_velocity_1e5_m_per_s": 5.05, "resistivity_times_mean_free_path_1e-16_ohm_m2": 89.7, "lowest_plasma_frequency_eV": 1.64, "highest_plasma_frequency_eV": 1.72, "resistivity_times_mean_free_path_along_best_axis_1e-16_ohm_m2": 87.9, "resistivity_times_mean_free_path_along_worst_axis_1e-16_ohm_m2": 93.6}, "ground_state": {"method": "r²SCAN", "program": "dft", "energy_above_hull_meV_per_atom": 28, "magnetic_order": "none"}, "notes_on_the_results": {"notes": ["The plasma frequency is 1.72 eV in the ab plane and 1.64 along c, with a root mean square of 1.69. On their own k-mesh, these sums have 0.15 states per eV and atom at the Fermi level.", "The resistivity times λ is 87.9 × 10⁻¹⁶ Ω m² in the ab plane and 93.6 along c, with a harmonic mean of 89.7.", "The remaining notes are on the crystal's structure and ground state.", "Spin–orbit coupling takes the ground state's density of states at the Fermi level from 0.15 to 0.11 per eV per atom."]}, "run_times": {"this_property": ["r²SCAN single point with band energies, 2 runs (6 atoms, 216 k-points): 7 s (bands at 50 k-points) and 9 s (bands at 105 k-points) on 4 vCPUs (AMD EPYC).", "r²SCAN single point with band energies, 17 runs (6 atoms, 216 k-points): from 8 s (bands at 252 k-points) to 27 s (bands at 2,223 k-points) on 16 vCPUs (AMD EPYC), summing to 4.8 min.", "BoltzTraP2, band interpolation and Boltzmann transport, 5 runs (6 atoms, 4 bands): from 3 s (50 irreducible k-points) to 20 s (1,638 irreducible k-points) on 4 vCPUs (AMD EPYC), summing to 34 s.", "BoltzTraP2, band interpolation and Boltzmann transport, 2 runs (6 atoms, 4 bands): 95 s (4,446 irreducible k-points) and 11 min (11,988 irreducible k-points) on 32 vCPUs.", "Together these used 8.0 vCPU-hours."]}}